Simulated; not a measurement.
{"formula": "K3Cr(PO4)2", "space_group": "C2/m", "property": "band gap", "method": {"name": "HSE06, without phonons or spin–orbit coupling", "program": "dft", "known_error": "In our tests on 44 magnetic insulators of 3d metals, HSE06 missed the measured gap, mostly an edge of absorption, by 0.7 eV on average, and was usually too wide."}, "notes": ["Whether the gap is direct is judged in the zone of the magnetic cell, which is twice as large as the crystal's primitive cell and folds its bands.", "Excitations within a partly filled d shell can absorb light far below this gap.", "The remaining notes are on the crystal's structure and ground state.", "r²SCAN+U can choose the wrong magnetic order, or give one to a crystal that really has none."], "values": {"band_gap_eV": 5.0, "gap_type": "indirect, but nearly direct", "least_direct_gap_eV": 5.02, "sizes_of_the_largest_moments_within_atomic_spheres_μB": {"Cr": 2.48}}, "structure": {"cell": {"a": 9.001, "b": 5.31, "c": 7.736, "beta": 90.7}, "sites": [["K", "2a", 0, 0, 0], ["K", "4i", 0.3076, 0, 0.2311], ["Cr", "2c", 0, 0, 0.5], ["P", "4i", 0.3468, 0, 0.7021], ["O", "4i", 0.2127, 0, 0.5781], ["O", "4i", 0.2975, 0, 0.8895], ["O", "8j", 0.0551, 0.262, 0.3261]], "relaxed_in": "r²SCAN+U (U = 1 eV on Cr)", "starting_structure": "a calculated one, made by putting other elements into a structure from the Materials Project or the Crystallography Open Database and relaxing it with the learned potential PET-OMat"}, "ground_state": {"method": "r²SCAN+U", "program": "dft", "energy_above_hull_meV_per_atom": 0, "band_gap_eV": 3.42, "magnetic_order": "antiferromagnetic"}, "run_times": {"this_property": ["HSE06 single point with band energies (28 atoms, 12 k-points, bands at 4 k-points, spin-polarised): 87 s on 16 vCPUs (Intel Xeon)."]}}